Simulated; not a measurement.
{"step": "CH2CHCHCH2* + O* → CH2CHCCH2* + OH*", "face": "Rh(111)", "about": "Part of a network of reactions for the thermal atomic layer deposition of Rh on itself. The slab was cut from the crystal at rev-vdW-DF2's lattice (a = 3.811 Å), and is 6.6 Å thick, with its lowest 50% of atoms held. In rev-vdW-DF2's tests of this slab with Cl, CO and an adatom, a finer k-mesh than the energies' moved an energy of adsorption by up to 0.01 eV (0.6%), a wider cell (where the site was the same) by 0.04 eV (2.1%), and more held layers by 0.06 eV (3.0%), where the percentages are of those energies' mean size. The clean slab has no moment in rev-vdW-DF2, but r²SCAN+rVV10 has a magnetic state that is 3 meV an atom lower, which isn't used.", "method": "Plane-wave PAW DFT in our DFT code. rev-vdW-DF2 made the structures and vibrations, from starts that learned potentials proposed, and r²SCAN+rVV10, optB88-vdW and RPBE are single points on those structures. optB88-vdW is close kin to rev-vdW-DF2, so their agreement shows little, and RPBE has no dispersion, so it binds large fragments too weakly. A star marks what is adsorbed. Each fragment is alone in its cell on a clean face, where a film that grows is crowded and rough. Energies are electronic, with no zero-point energy unless they say so. The slab is Rh64, with its lowest 32 atoms held, in a cell of 1.01 nm² by 22.5 Å, with a dipole correction. Its k-mesh is 2×2 shifted for structures and 3×3 shifted for energies, which are extrapolated from a Gaussian smearing of 0.2 eV. Each energy had a search for lower electronic states. rev-vdW-DF2's also tested for a magnet, and the other methods have spin only where it found one. Wavenumbers are with the slab held still, so by the reduced mass the stretch of a bond to one of its atoms is too low, by up to about half where that atom is much the lighter. Reactants and products are each at their lowest found, and apart, from runs that aren't among those timed here. Atoms count as bonded within 1.22 times the sum of their covalent radii plus 0.1 Å, and hollows of different stacking aren't told apart.", "search": "The learned potential PET-MAD began 18 scans and 40 guesses with the bonds half made, and refined the lowest, which it also tried at 24 other places. Another learned potential climbed from 32 copies of the lowest tops. DFT tried 3 of the lowest paths, and a lower one may exist. Moves between sites and conformers are taken to be faster than the step. One calculator jumped between all these structures, which is the likely cause of any warning on its trajectory's energy.", "known_errors": ["Against 15 barriers of small molecules on Ru, Rh, Ir and NiAl, derived from measurements (three are those of functionals that match molecular beams, one of them RPBE), the mean absolute error was 0.41 eV (46% of the mean size) in rev-vdW-DF2, 0.50 (55%) in r²SCAN+rVV10, 0.35 (39%) in optB88-vdW and 0.16 (18%) in RPBE. On average rev-vdW-DF2 put the 7 from the gas 0.56 eV (77%) too low, the 5 splittings on the surface 0.29 eV (31%) too low and the 3 recombinations 0.28 eV (22%) too high. In rev-vdW-DF2, 29 differences between them of over 0.2 eV (0.87 on average) were 58% off, and 86% had the right sign. So rev-vdW-DF2 missed our pass mark (0.2 eV and 25%, with differences under 50% off and 85% right in sign). RPBE met it. Trends between faces are barely tested. No measured case had a halogen, a precursor or a large ligand, or was on Mo or a silicide.", "A random 162 steps were searched again on PET-MAD alone, about three times as hard and from another seed. In rev-vdW-DF2 its top was over 0.1 eV lower (about 14% of a typical barrier) in 24, and that much higher in 11. Only 10 of the lower ones were converged saddles that lead to the products, and those were at most 0.5 eV lower.", "As a test of the program alone, VASP made r²SCAN+rVV10 single points on the same structures for 1099 steps of smaller fragments without spin. Its barriers differed from our DFT code's by a mean 0.004 eV (0.6% of their mean size), and by at most 0.03."], "outcome": "The top is a saddle that was converged on DFT's forces, with a negative curvature along its mode. DFT relaxations from its two sides gave the structures before and after it. Those could stop at 0.05 eV/Å, so either may be a shelf and no true minimum.", "top_above_the_reactants_eV": {"rev-vdW-DF2": 1.4, "r²SCAN+rVV10": 1.5, "optB88-vdW": 1.49, "RPBE": 1.58, "range": "0.18 eV, 12% of their mean size (0.10 eV without RPBE)"}, "reaction_energy_eV": {"rev-vdW-DF2": 0.25, "r²SCAN+rVV10": 0.23, "optB88-vdW": 0.31, "RPBE": 0.4, "range": "0.17 eV, 57% of their mean size (0.08 eV without RPBE)", "signs": "agree"}, "rates": {"about": "By transition-state theory, at kT/h over the highest in free energy of the top and the two sides, with no tunnelling, diffusion or count of equivalent paths. Where two fragments meet, a constant is per site, and is to be multiplied by both coverages. The adsorbate's atoms vibrate harmonically on a rigid slab, with imaginary modes and those under 50 cm⁻¹ raised to that, which understates the entropy of what is loosely bound.", "°C": [200, 300, 400], "forward": {"rev-vdW-DF2_zero_point_change_to_the_top_eV": -0.2, "rev-vdW-DF2_prefactor_over_the_top_at_300_°C_per_s": "6.9e+12", "log10_rate_constant_per_s": {"rev-vdW-DF2": [0.0, 2.3, 3.9], "r²SCAN+rVV10": [-1.0, 1.5, 3.2], "optB88-vdW": [-1.0, 1.5, 3.2], "RPBE": [-1.8, 0.8, 2.6], "range": [1.8, 1.5, 1.3], "range_without_RPBE": [1.0, 0.8, 0.7]}}, "backward": {"rev-vdW-DF2_zero_point_change_to_the_top_eV": -0.12, "rev-vdW-DF2_prefactor_over_the_top_at_300_°C_per_s": "6.2e+12", "log10_rate_constant_per_s": {"rev-vdW-DF2": [1.9, 3.8, 5.1], "r²SCAN+rVV10": [0.6, 2.7, 4.2], "optB88-vdW": [1.5, 3.5, 4.9], "RPBE": [1.5, 3.5, 4.9], "range": [1.3, 1.1, 0.9], "range_without_RPBE": [1.3, 1.1, 0.9]}}}, "in_rev-vdW-DF2": {"apart": {"CH2CHCHCH2*": "C to 1 Rh (×4)", "O*": "O to 3 Rh", "CH2CHCCH2*": "C to 1 Rh (×3); C to 3 Rh", "OH*": "O to 3 Rh"}, "along_the_path": {"before": {"eV_against_the_top_on_the_structures_mesh": -1.19, "parting_C6–H7_Å": 1.1, "forming_H7–O11_Å": 2.16, "bonded": "C to 1 Rh (×4); O to 3 Rh"}, "top": {"eV_against_the_top_on_the_structures_mesh": 0.0, "parting_C6–H7_Å": 1.46, "forming_H7–O11_Å": 1.27, "bonded": "C to 1 Rh (×3); C to 3 Rh; H to 1 Rh; O to 3 Rh"}, "after": {"eV_against_the_top_on_the_structures_mesh": -1.02, "parting_C6–H7_Å": 2.64, "forming_H7–O11_Å": 0.98, "bonded": "C to 1 Rh (×3); C to 3 Rh; O to 2 Rh"}}, "at_the_top": {"bonds_to_the_slab_Å": {"C1–Rh(s)": [2.11], "C4–Rh(s)": [2.2], "C6–Rh(s)": [2.2, 2.43, 2.53], "H7–Rh(s)": [1.93], "C8–Rh(s)": [2.11], "O11–Rh(s)": [2.04, 2.08, 2.29]}, "own_bonds_Å": {"C1–C4": 1.47, "C4–C6": 1.44, "C6–C8": 1.45}, "bader_charge_e": -0.84, "bader_charges_e": {"C1": -0.1, "C4": -0.07, "C6": -0.29, "C8": -0.1, "O11": -0.86}, "work_function_eV": {"clean": 5.43, "with_it": 4.88}, "d_band_centre_of_the_bonded_atoms_when_clean_eV": -1.77, "largest_move_of_a_slab_atom_Å": 0.1, "wavenumbers_cm-1": "1642i 103 127 160 217 291 328 375 386 438 452 488 496 643 650 799 880 922 964 1006 1078 1111 1126 1202 1299 1365 1392 1404 2942 2958 2966 3029 3039", "structure_Å": "C1 0.00 0.00 2.13; H2 0.71 0.69 2.60; H3 -1.03 0.16 2.49; C4 0.44 -1.40 2.14; H5 1.32 -1.66 2.74; C6 -0.49 -2.46 1.82; H7 -1.95 -2.42 1.84; C8 -0.26 -3.85 2.14; H9 -1.12 -4.43 2.50; H10 0.68 -4.09 2.66; O11 -3.11 -2.79 1.48; Rh(s) -0.23 0.49 0.09; Rh(s) 1.11 -1.86 0.09; Rh(s) -0.21 -4.26 0.07; Rh(s) -1.61 -1.84 0.03; Rh(s) -2.98 -4.25 0.06; Rh(s) -4.34 -1.87 0.07"}}, "run_times": ["a search for a fragment's poses with the learned potential PET-MAD (74 atoms): 779 s on 16 vCPUs (Intel Xeon).", "a search for a step's saddles with the learned potential PET-MAD (75 atoms): 1,445 s on 16 vCPUs (AMD EPYC).", "rev-vdW-DF2 search for a saddle and its ends in our DFT code, with the learned potential PET-MAD choosing the steps (75 atoms): 740 s on 16 vCPUs (AMD EPYC).", "rev-vdW-DF2 relaxation of a slab in our DFT code (64 atoms): 27 s on 16 vCPUs (AMD EPYC).", "rev-vdW-DF2 single point on a slab in our DFT code, with a search for lower electronic states, 3 runs (64 to 75 atoms): 21 to 272 s each on 16 vCPUs (AMD EPYC).", "r²SCAN+rVV10 single point on a slab in our DFT code, with a search for lower electronic states, 2 runs (64 to 75 atoms): 103 to 139 s each on 16 vCPUs (AMD EPYC).", "optB88-vdW single point on a slab in our DFT code, with a search for lower electronic states, 2 runs (64 to 75 atoms): 43 to 54 s each on 16 vCPUs (AMD EPYC).", "RPBE single point on a slab in our DFT code, with a search for lower electronic states, 2 runs (64 to 75 atoms): 26 to 63 s each on 16 vCPUs (AMD EPYC, Intel Xeon).", "searches for saddles and their ends with a learned potential, and not DFT (75 atoms): 8 s on one shared H100.", "rev-vdW-DF2 force constants of an adsorbate by finite differences in our DFT code, 2 runs (75 atoms): 433 to 941 s each on 16 vCPUs (AMD EPYC, Intel Xeon)."]}